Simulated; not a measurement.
{"series": "The ions of MoF4X, in the gas", "what_changes": "the ligand X", "about": "These values are gathered from the members' own records, and the series may have further members that aren't given here. A pair of members is compared in the methods that have both. The methods disagree on it if two put it in opposite orders, each by more than any stated margin, and it's otherwise too close to tell if one is within that margin. Signs are counted likewise. A percentage is null where the mean size is within the margin. Agreement between methods doesn't show that they're right.", "quantities": [{"quantity": "the vertical ionisation energy, in eV", "methods_and_checks": ["Single points in PySCF, in a triple-zeta basis with diffuse functions (quadruple zeta for CCSD(T)), on ωB97X-D3(BJ) structures, with a shared spin–orbit shift and, unless the value is vertical, zero-point energy. A member may never have been made. The check that follows covers only the members that are marked as within it. On 24 measured vertical ionisation energies of transition metals' compounds (d⁰ and d¹⁰ halides and oxides, metallocenes and two carbonyls), ωB97M-V is off by a mean of 0.22 eV (2.3%), which passes the limit of 5% that was set beforehand, as do its trends."], "members": [{"member": "MoHF4 (X = H)", "note": "CCSD(T) is unsure, since its triples move it by 0.65 eV for this value.", "ωB97M-V": 10.42, "PBE0-D3(BJ)": 10.31, "r²SCAN-D4": 9.87, "B2GP-PLYP-D3(BJ)": 10.12, "CCSD(T)": 10.21}, {"member": "MoMeF4 (X = Me)", "ωB97M-V": 9.76, "PBE0-D3(BJ)": 9.63, "r²SCAN-D4": 9.19, "B2GP-PLYP-D3(BJ)": 9.52, "CCSD(T)": 9.62}, {"member": "MoF5 (X = F)", "note": "CCSD(T) is unsure, since its triples move it by 0.86 eV for this value.", "ωB97M-V": 10.62, "PBE0-D3(BJ)": 10.45, "r²SCAN-D4": 9.87, "B2GP-PLYP-D3(BJ)": 10.19, "CCSD(T)": 10.38}, {"member": "MoF4Cl (X = Cl)", "note": "CCSD(T) is unsure, since its triples move it by 0.79 eV for this value.", "ωB97M-V": 10.3, "PBE0-D3(BJ)": 10.09, "r²SCAN-D4": 9.58, "B2GP-PLYP-D3(BJ)": 9.81, "CCSD(T)": 10.02}, {"member": "MoF4(NH2) (X = NH2, amido)", "note": "CCSD(T) is unsure, since its triples move it by 0.69 eV for this value.", "ωB97M-V": 9.93, "PBE0-D3(BJ)": 9.78, "r²SCAN-D4": 9.31, "B2GP-PLYP-D3(BJ)": 9.55, "CCSD(T)": 9.72}, {"member": "MoF4(OH) (X = OH, hydroxo)", "note": "CCSD(T) is unsure, since its triples move it by 0.76 eV for this value.", "ωB97M-V": 10.26, "PBE0-D3(BJ)": 10.09, "r²SCAN-D4": 9.57, "B2GP-PLYP-D3(BJ)": 9.84, "CCSD(T)": 10.03}], "agreement": {"margin": 0.05, "all methods": {"on_each_member's_sign": {"agree": 6, "disagree": 0}, "on_each_pair's_order": {"agree": 12, "disagree": 0, "too_close_to_tell": 3}}, "PBE0-D3(BJ) against ωB97M-V": {"on_each_member's_sign": {"agree": 6, "disagree": 0}, "on_each_pair's_order": {"agree": 14, "disagree": 0, "too_close_to_tell": 1}, "mean_difference": -0.157, "mean_absolute_difference_as_percent_of_the_mean_size": 1.5, "mean_absolute_difference_in_changes_between_members_as_percent_of_their_mean_size": 11.0}, "r²SCAN-D4 against ωB97M-V": {"on_each_member's_sign": {"agree": 6, "disagree": 0}, "on_each_pair's_order": {"agree": 13, "disagree": 0, "too_close_to_tell": 2}, "mean_difference": -0.65, "mean_absolute_difference_as_percent_of_the_mean_size": 6.4, "mean_absolute_difference_in_changes_between_members_as_percent_of_their_mean_size": 26.2}, "B2GP-PLYP-D3(BJ) against ωB97M-V": {"on_each_member's_sign": {"agree": 6, "disagree": 0}, "on_each_pair's_order": {"agree": 13, "disagree": 0, "too_close_to_tell": 2}, "mean_difference": -0.377, "mean_absolute_difference_as_percent_of_the_mean_size": 3.7, "mean_absolute_difference_in_changes_between_members_as_percent_of_their_mean_size": 28.9}, "CCSD(T) against ωB97M-V": {"on_each_member's_sign": {"agree": 6, "disagree": 0}, "on_each_pair's_order": {"agree": 14, "disagree": 0, "too_close_to_tell": 1}, "mean_difference": -0.218, "mean_absolute_difference_as_percent_of_the_mean_size": 2.1, "mean_absolute_difference_in_changes_between_members_as_percent_of_their_mean_size": 13.9}}}, {"quantity": "the adiabatic ionisation energy, in eV", "methods_and_checks": ["Single points in PySCF, in a triple-zeta basis with diffuse functions (quadruple zeta for CCSD(T)), on ωB97X-D3(BJ) structures, with a shared spin–orbit shift and, unless the value is vertical, zero-point energy. A member may never have been made. Each ion has the lowest form that any start reached. Other isomers weren't searched for, and may lie lower. The check that follows covers only the members that are marked as within it. On 23 measured adiabatic ionisation energies of transition metals' compounds (small oxides, carbonyls, Cp compounds and three monofluorides), ωB97M-V is off by a mean of 0.22 eV (2.9%), which passes the limit of 5% that was set beforehand, as do its trends."], "members": [{"member": "MoHF4 (X = H)", "note": "MoHF4⁺ has 1 stretched or broken Mo–H bond (2.77 Å) and 1 new F–H contact at a bonding distance (0.94 Å). So this value isn't comparable with an intact ion's. In ωB97M-V, MoHF4⁺ is a mixture of spins (⟨S²⟩ is 0.98, against 0.00 for a pure singlet), and no energy is corrected for that. The run of MoHF4⁺ with spin–orbit coupling didn't converge in its own spin, so its values lack that shift.", "ωB97M-V": 9.24, "PBE0-D3(BJ)": 9.31, "r²SCAN-D4": 9.58, "B2GP-PLYP-D3(BJ)": 9.36, "CCSD(T)": 9.36}, {"member": "MoMeF4 (X = Me)", "note": "The triplet of MoMeF4⁺ lies too close to its singlet to be sure of its spin.", "ωB97M-V": 9.4, "PBE0-D3(BJ)": 9.27, "r²SCAN-D4": 8.97, "B2GP-PLYP-D3(BJ)": 9.24, "CCSD(T)": 9.3}, {"member": "MoF5 (X = F)", "ωB97M-V": 10.23, "PBE0-D3(BJ)": 10.07, "r²SCAN-D4": 9.68, "B2GP-PLYP-D3(BJ)": 9.97, "CCSD(T)": 10.1}, {"member": "MoF4Cl (X = Cl)", "ωB97M-V": 9.94, "PBE0-D3(BJ)": 9.76, "r²SCAN-D4": 9.38, "B2GP-PLYP-D3(BJ)": 9.62, "CCSD(T)": 9.77}, {"member": "MoF4(NH2) (X = NH2, amido)", "ωB97M-V": 9.58, "PBE0-D3(BJ)": 9.43, "r²SCAN-D4": 9.1, "B2GP-PLYP-D3(BJ)": 9.33, "CCSD(T)": 9.45}, {"member": "MoF4(OH) (X = OH, hydroxo)", "note": "MoF4(OH)⁺ keeps 2 imaginary modes, of up to 104i cm⁻¹, which pushing the atoms that way didn't remove.", "ωB97M-V": 9.66, "PBE0-D3(BJ)": 9.51, "r²SCAN-D4": 9.18, "B2GP-PLYP-D3(BJ)": 9.43, "CCSD(T)": 9.58}], "agreement": {"margin": 0.05, "all methods": {"on_each_member's_sign": {"agree": 6, "disagree": 0}, "on_each_pair's_order": {"agree": 11, "disagree": 4}}, "PBE0-D3(BJ) against ωB97M-V": {"on_each_member's_sign": {"agree": 6, "disagree": 0}, "on_each_pair's_order": {"agree": 14, "disagree": 0, "too_close_to_tell": 1}, "mean_difference": -0.117, "mean_absolute_difference_as_percent_of_the_mean_size": 1.4, "mean_absolute_difference_in_changes_between_members_as_percent_of_their_mean_size": 20.2}, "r²SCAN-D4 against ωB97M-V": {"on_each_member's_sign": {"agree": 6, "disagree": 0}, "on_each_pair's_order": {"agree": 11, "disagree": 4}, "mean_difference": -0.36, "mean_absolute_difference_as_percent_of_the_mean_size": 4.9, "mean_absolute_difference_in_changes_between_members_as_percent_of_their_mean_size": 73.1}, "B2GP-PLYP-D3(BJ) against ωB97M-V": {"on_each_member's_sign": {"agree": 6, "disagree": 0}, "on_each_pair's_order": {"agree": 13, "disagree": 1, "too_close_to_tell": 1}, "mean_difference": -0.183, "mean_absolute_difference_as_percent_of_the_mean_size": 2.3, "mean_absolute_difference_in_changes_between_members_as_percent_of_their_mean_size": 37.9}, "CCSD(T) against ωB97M-V": {"on_each_member's_sign": {"agree": 6, "disagree": 0}, "on_each_pair's_order": {"agree": 14, "disagree": 1}, "mean_difference": -0.0817, "mean_absolute_difference_as_percent_of_the_mean_size": 1.3, "mean_absolute_difference_in_changes_between_members_as_percent_of_their_mean_size": 24.5}}}, {"quantity": "the adiabatic electron affinity, in eV", "methods_and_checks": ["Single points in PySCF, in a triple-zeta basis with diffuse functions (quadruple zeta for CCSD(T)), on ωB97X-D3(BJ) structures, with a shared spin–orbit shift and, unless the value is vertical, zero-point energy. A member may never have been made. Each ion has the lowest form that any start reached. Other isomers weren't searched for, and may lie lower. The check that follows covers only the members that are marked as within it. On 36 measured adiabatic electron affinities of transition metals' compounds (mostly oxides and carbonyls, with only two halides), ωB97M-V is off by a mean of 0.20 eV (9.8%), which passes the limit of 12% that was set beforehand, as do its trends."], "members": [{"member": "MoHF4 (X = H)", "ωB97M-V": 3.21, "PBE0-D3(BJ)": 3.07, "r²SCAN-D4": 2.88, "B2GP-PLYP-D3(BJ)": 3.14, "CCSD(T)": 3.23}, {"member": "MoMeF4 (X = Me)", "ωB97M-V": 2.83, "PBE0-D3(BJ)": 2.67, "r²SCAN-D4": 2.47, "B2GP-PLYP-D3(BJ)": 2.75, "CCSD(T)": 2.85}, {"member": "MoF5 (X = F)", "ωB97M-V": 3.35, "PBE0-D3(BJ)": 3.17, "r²SCAN-D4": 2.88, "B2GP-PLYP-D3(BJ)": 3.25, "CCSD(T)": 3.36}, {"member": "MoF4Cl (X = Cl)", "ωB97M-V": 3.7, "PBE0-D3(BJ)": 3.5, "r²SCAN-D4": 3.23, "B2GP-PLYP-D3(BJ)": 3.53, "CCSD(T)": 3.66}, {"member": "MoF4(NH2) (X = NH2, amido)", "ωB97M-V": 2.59, "PBE0-D3(BJ)": 2.4, "r²SCAN-D4": 2.16, "B2GP-PLYP-D3(BJ)": 2.45, "CCSD(T)": 2.56}, {"member": "MoF4(OH) (X = OH, hydroxo)", "ωB97M-V": 3.0, "PBE0-D3(BJ)": 2.83, "r²SCAN-D4": 2.56, "B2GP-PLYP-D3(BJ)": 2.88, "CCSD(T)": 3.0}], "agreement": {"margin": 0.05, "all methods": {"on_each_member's_sign": {"agree": 6, "disagree": 0}, "on_each_pair's_order": {"agree": 14, "disagree": 0, "too_close_to_tell": 1}}, "PBE0-D3(BJ) against ωB97M-V": {"on_each_member's_sign": {"agree": 6, "disagree": 0}, "on_each_pair's_order": {"agree": 15, "disagree": 0}, "mean_difference": -0.173, "mean_absolute_difference_as_percent_of_the_mean_size": 5.6, "mean_absolute_difference_in_changes_between_members_as_percent_of_their_mean_size": 5.5}, "r²SCAN-D4 against ωB97M-V": {"on_each_member's_sign": {"agree": 6, "disagree": 0}, "on_each_pair's_order": {"agree": 14, "disagree": 0, "too_close_to_tell": 1}, "mean_difference": -0.417, "mean_absolute_difference_as_percent_of_the_mean_size": 13.4, "mean_absolute_difference_in_changes_between_members_as_percent_of_their_mean_size": 14.2}, "B2GP-PLYP-D3(BJ) against ωB97M-V": {"on_each_member's_sign": {"agree": 6, "disagree": 0}, "on_each_pair's_order": {"agree": 15, "disagree": 0}, "mean_difference": -0.113, "mean_absolute_difference_as_percent_of_the_mean_size": 3.6, "mean_absolute_difference_in_changes_between_members_as_percent_of_their_mean_size": 9.6}, "CCSD(T) against ωB97M-V": {"on_each_member's_sign": {"agree": 6, "disagree": 0}, "on_each_pair's_order": {"agree": 15, "disagree": 0}, "mean_difference": -0.00333, "mean_absolute_difference_as_percent_of_the_mean_size": 0.6, "mean_absolute_difference_in_changes_between_members_as_percent_of_their_mean_size": 6.3}}}, {"quantity": "the peak of the total cross section for ionisation by electrons, in Å²", "methods_and_checks": ["The binary-encounter-Bethe (BEB) model, on PySCF's Hartree–Fock orbitals with its threshold moved to DFT's ionisation energy, or on G₀W₀'s levels from ωB97X-D3(BJ). Both have core potentials beyond Ne. On 1 measured peak cross section of a transition metal's compound, BEB on Hartree–Fock's levels is off by 0.30 Å² (2.0%), but that is too few to judge."], "members": [{"member": "MoHF4 (X = H)", "BEB on Hartree–Fock's levels": 7.58, "BEB on G₀W₀'s levels": 9.38}, {"member": "MoMeF4 (X = Me)", "BEB on Hartree–Fock's levels": 9.77, "BEB on G₀W₀'s levels": 12.0}, {"member": "MoF5 (X = F)", "BEB on Hartree–Fock's levels": 7.88, "BEB on G₀W₀'s levels": 9.94}, {"member": "MoF4Cl (X = Cl)", "BEB on Hartree–Fock's levels": 9.59, "BEB on G₀W₀'s levels": 11.8}, {"member": "MoF4(NH2) (X = NH2, amido)", "BEB on Hartree–Fock's levels": 9.37, "BEB on G₀W₀'s levels": 11.7}, {"member": "MoF4(OH) (X = OH, hydroxo)", "BEB on Hartree–Fock's levels": 8.62, "BEB on G₀W₀'s levels": 10.8}], "agreement": {"BEB on G₀W₀'s levels against BEB on Hartree–Fock's levels": {"on_each_member's_sign": {"agree": 6, "disagree": 0}, "on_each_pair's_order": {"agree": 15, "disagree": 0}, "mean_difference": 2.14, "mean_absolute_difference_as_percent_of_the_mean_size": 24.3, "mean_absolute_difference_in_changes_between_members_as_percent_of_their_mean_size": 19.0}}}, {"quantity": "the mean static electronic polarisability, in Å³", "methods_and_checks": ["ωB97M-V without its VV10 term, in PySCF, with all electrons in x2c-TZVPPall and diffuse functions. The polarisability is the electronic part alone, from the dipole in small static fields. The check that follows covers only the members that are marked as within it. On 16 measured polarisabilities (of hydrides, halides, three metallocenes and OsO4), ωB97M-V is off by a mean of 0.31 Å³ (3.6%), which passes the limit of 6% that was set beforehand, as do its trends."], "members": [{"member": "MoHF4 (X = H)", "ωB97M-V": 6.43}, {"member": "MoMeF4 (X = Me)", "ωB97M-V": 8.38}, {"member": "MoF5 (X = F)", "ωB97M-V": 6.38}, {"member": "MoF4Cl (X = Cl)", "ωB97M-V": 8.5}, {"member": "MoF4(NH2) (X = NH2, amido)", "ωB97M-V": 7.71}, {"member": "MoF4(OH) (X = OH, hydroxo)", "ωB97M-V": 7.0}]}]}